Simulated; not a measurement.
{"formula": "CaTiTeO6", "space_group": "P312", "property": "point defect", "of": {"defect": "O vacancy"}, "method": {"name": "DD-RSH-CAM supercell at one k-point, with the atoms held where r²SCAN left them after a search in PBEsol, and corrected for its size", "program": "VASP 6.6.1, with our DFT code for the band gap and the permittivities, and pydefect 0.10.1 for the correction", "known_error": "Seven anion vacancies' levels were 0.2 eV from measured ones on average."}, "notes": ["Charges from +2 to 0 were calculated, in a supercell of 72 atoms whose images lie 10.0 Å apart. There, at one mean-value k-point, away from Γ, VASP relaxed six defect structures with PBEsol, and then, with r²SCAN, the best at each charge that the defect held. A relaxation stops, often at its first step in the second functional, once it is predicted to gain under 4 meV more in the first or 8 meV in the second, and that gain is counted. One that runs out of steps may have up to 50 meV left. The size correction (after Kumagai and Oba) uses a static permittivity of 9.3 to 15.8 by axis.", "VASP then ran DD-RSH-CAM on three of the defect's structures and on the perfect cell, with the atoms held. Those are the states that were stable in r²SCAN or might become so, and the hybrid hasn't tested any other charge. The valence-band top is the perfect cell's highest level, moved by r²SCAN's step from its k-point to the true top, and the gap of 6.0 eV is DD-RSH-CAM's by our DFT code. These values leave out spin–orbit coupling, which hardly changes the ground state's gap. DD-RSH-CAM's share of exact exchange falls from 100% at short range to 26% at long range, which is the inverse of the crystal's electronic permittivity, and is half way between at 0.3 Å. Where a band edge is made of d levels whose shell isn't full, DD-RSH-CAM's gap can be far too wide: by 1 to 3 eV in the monoxides from MnO to NiO (Liu et al., 2020, J. Phys.: Condens. Matter 32, 015502). In our tests it is 0.7 eV too wide in TiO₂, whose shell is empty, and in LiCoO₂, whose cobalt has no moment, it is 6.5 eV where HSE06 gives 4.2.", "The remaining notes are on the crystal's structure and ground state.", "In a wide-gap oxide of Ti, V, Nb, Ta, Mo or W, the gap in r²SCAN is typically 0 to 15% below the measured edge of absorption, by our tests."], "caution": "Some of these results are doubtful; see the notes after them.", "values": {"host_band_gap_eV": 6.01, "stable_charges": [2, 0], "further_charges_may_be_stable": true, "transition_levels": [{"charges": "+2/0", "above_valence_band_eV": 3.46, "below_conduction_band_eV": 2.55}]}, "structure": {"cell": {"a": 5.16, "c": 5.007}, "sites": [["Ca", "1a", 0, 0, 0], ["Ti", "1d", "1/3", "2/3", 0.5], ["Te", "1f", "2/3", "1/3", 0.5], ["O", "6l", 0.3758, 0.0061, 0.7131]], "relaxed_in": "r²SCAN", "starting_structure": "a calculated one, made by putting other elements into a structure from the Materials Project or the Crystallography Open Database and relaxing it with the learned potential PET-OMat"}, "ground_state": {"method": "r²SCAN", "program": "our DFT code", "energy_above_hull_meV_per_atom": 0, "magnetic_order": "none"}, "notes_on_the_results": {"notes": ["As the Fermi level rises through the gap, the defect's charge goes from +2 to 0. (+2/0) lies 3.46 eV above the valence-band top and 2.55 eV below the conduction-band bottom. It takes more than one electron at once (negative U), and there the charge +1 lies 0.14 eV higher. No negative state was found to be stable in the gap.", "Counting from the valence-band top, the study from r²SCAN's energies, in HSE06's gap of 4.3 eV, has (+2/0) at 2.20 eV. That puts (+2/0) 2.10 eV below HSE06's conduction-band bottom.", "At a charge of +2, its nearest Te (at first 1.93 Å away) moves about 0.3 Å outwards, and its nearest Ti (at first 1.97 Å away) moves about 0.35 Å outwards. At a charge of 0, its nearest Te (at first 1.93 Å away) moves about 0.2 Å inwards, and its nearest Ti (at first 1.97 Å away) moves about 0.35 Å outwards.", "At a charge of 0, DD-RSH-CAM leaves a force of 1.7 eV/Å, net of any in the perfect cell, on an atom, so that state might gain up to some tenths of an eV by relaxing.", "No run was made at a negative charge, since the search stops where PBEsol shows no level of the defect's own for more electrons, so such a state isn't ruled out."]}, "run_times": {"this_property": ["Our DFT code, r²SCAN DFPT permittivity and Born charges with their ground state (9 atoms, 96 k-points, further k-points of its own for the field's response): 14 s on 4 vCPUs (AMD EPYC).", "Our DFT code, RPA@r²SCAN dielectric matrix at one q-point with its ground state (9 atoms, 2×2×2 k-mesh, 1,036 empty bands, 150 eV screening cutoff): 10 s on 16 vCPUs (AMD EPYC).", "Our DFT code, DD-RSH-CAM single point (9 atoms, 4×4×4 k-mesh): 18 s on 16 vCPUs (AMD EPYC).", "Our DFT code, DD-RSH-CAM's screened stand-in single point with band energies (9 atoms, 4×4×4 k-mesh, bands at 2 k-points): 27 s on 16 vCPUs (AMD EPYC).", "Our DFT code, r²SCAN single point (9 atoms, 96 k-points): 6 s on 4 vCPUs (AMD EPYC).", "Our DFT code, HSE06 single point with band energies (9 atoms, 4×4×4 k-mesh, bands at 2 k-points): 20 s on 16 vCPUs (AMD EPYC).", "Our DFT code, r²SCAN single point with band energies (9 atoms, 6×6×6 k-mesh, bands at 4 k-points): 8 s on 4 vCPUs (AMD EPYC).", "Our DFT code, r²SCAN DFPT Γ-point phonons, permittivity and Born charges with their ground state (9 atoms, 96 k-points, further k-points of its own for the field's response): 18 s on 16 vCPUs (AMD EPYC).", "pydefect, finite-size charge corrections, 8 runs: 2 to 4 s each on 4 vCPUs (Intel Xeon), summing to 19 s.", "Its runs, timed or not, include those on the perfect crystal, and the semilocal search for the defect's structures."]}}